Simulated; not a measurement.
{"formula": "Co3FeS8", "space_group": "R-3", "property": "Bader charges", "method": {"name": "r²SCAN, with Bader's analysis of the density", "program": "our DFT code", "known_error": "In our tests on over 100 crystals, our DFT code's and VASP's mean charges of an element differed by 0.01 e in the median, and by about 0.3 e at most, in perchlorates, where our DFT code's match a calculation with all the electrons."}, "notes": ["A Bader charge is not an oxidation state: in a salt it's usually smaller, and in an alloy it also counts how the atoms share the space.", "Our own script averages the atoms' charges, and gives any maximum of the density on a bond between two like atoms of a non-metal or metalloid to those atoms.", "Electrons between the atoms, as in an electride, count as an atom's unless the density has a maximum there.", "The remaining notes are on the crystal's structure and ground state.", "Without a U, r²SCAN can turn an insulating sulfide or selenide with moments into a metal, as r²SCAN did GaV₄S₈ in our tests, though most such metals had no gap in HSE06 either.", "r²SCAN can give a metal moments that are too large, or that the real one lacks, and can choose the wrong order."], "structure": {"cell": {"a": 7.771, "c": 9.527}, "sites": [["Co", "9d", 0.5, 0, 0.5], ["Fe", "3b", 0, 0, 0.5], ["S", "6c", 0, 0, 0.1094], ["S", "18f", 0.0185, 0.2554, 0.3719]], "relaxed_in": "r²SCAN", "starting_structure": "a calculated one from the Materials Project"}, "values": {"mean_charges_e": {"Co": 0.73, "Fe": 0.82, "S": -0.38}, "mean_basin_volumes_Å3": {"Co": 9.7, "Fe": 9.3, "S": 16.0}}, "ground_state": {"method": "r²SCAN", "program": "our DFT code", "energy_above_hull_meV_per_atom": 12, "magnetic_order": "ferromagnetic"}, "run_times": {"this_property": ["Our DFT code, r²SCAN single point with Bader charges (12 atoms, 648 k-points, spin-polarised): 44 s on 16 vCPUs (AMD EPYC)."]}}